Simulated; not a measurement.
{"formula": "TaNb11", "space_group": "Immm", "property": "surface energy and work function", "of": {"face": "(1 0 0)", "termination": "TaNb11, with TaNb11 at 2.32 Å beneath it as cut"}, "method": {"name": "r²SCAN on a slab", "program": "dft", "known_error": "In our r²SCAN tests, work functions were 0.2 eV too low on average and up to 0.7 (37 faces of 16 crystals), and five elements' mean surface energies within 21% of measurement; compounds' are untested."}, "notes": ["The surface stress is rough: in our test on one face of a metal, it went from 0.8 to 1.9 N/m with the mesh and the thickness.", "The cut breaks 42.9 Nb–Nb (2.84 to 3.33 Å) and 8.6 Ta–Nb (2.85 to 3.28 Å) bonds per nm², for the two new faces together.", "The slab is bare and stoichiometric. A learned potential (PET-OMat) chose its cut and starting positions, from which r²SCAN relaxed it. A reconstruction may have been missed, and no other thickness was tried.", "The values leave out spin–orbit coupling."], "structure": {"cell": {"a": 4.638, "b": 9.409, "c": 9.913}, "sites": [["Ta", "2a", 0, 0, 0], ["Nb", "2d", 0.5, 0, 0.5], ["Nb", "4h", 0, 0.2537, 0.5], ["Nb", "4i", 0, 0, 0.3327], ["Nb", "4j", 0.5, 0, 0.168], ["Nb", "8l", 0, 0.2513, 0.1665]], "relaxed_in": "r²SCAN", "starting_structure": "a guess, made by putting other elements into another crystal's structure, and relaxing or resizing it with learned potentials", "slab": {"atoms": 60, "thickness_A": 11.6, "surface_cell": {"a": 9.41, "b": 9.91, "gamma": 90.0}}}, "values": {"surface_energy_J_per_m2": 2.26, "work_function_eV": 4.58, "tensile_surface_stress_averaged_over_directions_N_per_m": 2.6, "outer_atoms_move_out_from_slab_middle_A": {"Nb": -0.1, "Ta": -0.13}}, "ground_state": {"method": "r²SCAN", "program": "dft", "energy_above_hull_meV_per_atom": 1, "magnetic_order": "none"}, "run_times": {"this_property": ["The learned potential PET-OMat, first guess at the structure, which DFT may not use (12 atoms): 14 s on 4 vCPUs (AMD EPYC).", "The learned potential PET-OMat, screening and relaxations of candidate slabs, 4 runs (at most 112 atoms): from 24 s (1 face) to 3.2 min (14 faces) on 16 vCPUs (AMD EPYC), summing to 5.2 min.", "r²SCAN relaxation in a fixed cell, 4 runs (cell with vacuum): from 35 s (60 atoms, 16 k-points, 5 steps) to 2.4 min (48 atoms, 20 k-points, 7 steps) on 16 vCPUs, summing to 4.5 min.", "r²SCAN single point, 8 runs: from 33 s (36 atoms, 72 k-points, cell with vacuum) to 2.7 min (48 atoms, 48 k-points, cell with vacuum) on 16 vCPUs, summing to 11 min.", "Together these used 5.6 vCPU-hours.", "These runs were for 4 cuts of its faces together."]}}